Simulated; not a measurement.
{"formula": "Sr2LaTa3O11", "space_group": "Immm", "property": "spin–orbit splittings at the band edges", "method": {"name": "r²SCAN with spin–orbit coupling", "program": "dft", "known_error": "In our tests on 11 semiconductors with no atom heavier than tellurium, r²SCAN's split-off energies were typically 5% under the measured ones (in Carrier and Wei, arXiv:cond-mat/0403409), while its gaps are usually too narrow, and its spin splittings have had only one test against measurement (Sakano et al., arXiv:1205.3005)."}, "notes": ["The bands, and so the gap, were made self-consistent with spin–orbit coupling, with no atom moved.", "The crystal has an inversion, which with time reversal keeps every level twofold, so no band's spins are split.", "Coordinates of k are in the reciprocal axes of the conventional cell.", "The remaining notes are on the crystal's structure and ground state.", "In a wide-gap oxide of Ti, V, Nb, Ta, Mo or W, the gap in r²SCAN is typically 0 to 15% below the measured edge of absorption, by our tests."], "caution": "Some of these results are doubtful; see the notes after them.", "values": {"r²SCAN_gap_without_the_coupling_eV": 3.59, "r²SCAN_gap_with_the_coupling_eV": 3.51, "valence_top_at": "zone-boundary point k = (0, 0, 1)", "conduction_bottom_at": "Γ", "valence_spin_splitting_meV": 0, "valence_spin_splitting_coefficient_α_eV_Å": 0, "conduction_spin_splitting_meV": 0, "conduction_spin_splitting_coefficient_α_eV_Å": 0}, "structure": {"cell": {"a": 3.956, "b": 5.705, "c": 21.595}, "sites": [["Sr", "4i", 0, 0, 0.2962], ["La", "2b", 0, 0.5, 0.5], ["Ta", "2d", 0.5, 0, 0.5], ["Ta", "4i", 0, 0, 0.1356], ["O", "2c", 0.5, 0.5, 0], ["O", "4j", 0.5, 0, 0.1207], ["O", "8l", 0, 0.2366, 0.0596], ["O", "8l", 0, 0.2377, 0.1948]], "relaxed_in": "r²SCAN", "starting_structure": "a calculated one from the Materials Project"}, "ground_state": {"method": "r²SCAN", "program": "dft", "energy_above_hull_meV_per_atom": 23, "magnetic_order": "none"}, "notes_on_the_results": {"notes": ["Without the coupling, the conduction edge at Γ has three levels within 192 meV. With it, the second pair of levels there lies 99 meV higher than the first, and the third 429 meV higher. The closest fit to one threefold level has a split-off energy of 354 meV, with the reverse of the coupling's sign in p orbitals. That doesn't count as a value, since they may be unrelated f levels of La.", "Without the coupling, the valence edge isn't a threefold level that lies clear of the other bands, so it gets no split-off energy."]}, "run_times": {"this_property": ["r²SCAN+SOC single point with band energies (17 atoms, 40 k-points, with a search for the band edges): 2.1 min on 16 vCPUs (AMD EPYC)."]}}